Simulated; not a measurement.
{"formula": "Ca2CoRh2", "space_group": "Immm", "property": "orbital make-up of the electronic states", "method": {"name": "r²SCAN, with Löwdin's projections of the states", "program": "our DFT code", "known_error": "In our tests on 61 crystals, our DFT code and VASP agreed within 0.05 eV on a centre and 1 point on a share nine times in ten, but another choice of orbitals often changes a share by 10 to 60% of itself, and typically moves a centre by 0.1 eV, or by 0.3 for an early metal's d and 0.7 for a metal's p."}, "notes": ["Our DFT code projects the states on free atoms' orbitals, made orthogonal by Löwdin's method, and our own script averages over energy, so counts and shares are approximate.", "A shell's centre is the mean energy of the middle 80% of its filled states, over all its element's atoms, and its marks are the means around their 10% and 90% points. Its count includes its share of the bonds, so a formally empty shell has one too.", "Energies are from the Fermi level, and states are counted down to −12 eV. A shell may have gaps between its marks, so its centre is a mean and needn't be a level. Weight in a distant band can pull a mark far out, and the centre too.", "Densities of states are of both spins, and are converged to about 5%, except beside narrow peaks and in dips. Those at the Fermi level are averaged over about 0.1 eV, so beside a steep edge they take in its tail.", "The rest of the states lies in shells that aren't named, such as most elements' outer s, or in no orbital, as between the atoms. Most metals' empty p shells aren't projected on, so their neighbours' counts and shares take in part of that weight.", "The empty d shell of Ca is projected on for the shares, and not for the counts.", "The d shell of Ca is wide enough to take in part of the neighbours' states, so its weight at the Fermi level can be too high.", "The remaining notes are on the crystal's structure and ground state.", "r²SCAN puts the magnetic metals Cr, Fe and Co too low in energy beside many of their compounds, so one that has been made can seem unstable, most of all where that element is among its competing phases.", "r²SCAN can give a metal moments that are too large, or that the real one lacks, and can choose the wrong order."], "structure": {"cell": {"a": 4.01, "b": 5.496, "c": 8.952}, "sites": [["Ca", "4i", 0, 0, 0.2967], ["Co", "2b", 0, 0.5, 0.5], ["Rh", "4g", 0, 0.261, 0]], "relaxed_in": "r²SCAN", "starting_structure": "a calculated one from the Alexandria database"}, "values": {"filled_shells": {"Co 3d": {"electrons_per_atom": 7.6, "centre_eV": -2.84, "lower_mark_eV": -4.3, "upper_mark_eV": -0.8}, "Rh 4d": {"electrons_per_atom": 8.7, "centre_eV": -2.32, "lower_mark_eV": -3.8, "upper_mark_eV": -1.0}}, "states_at_the_fermi_level_per_eV_per_atom": 0.48, "mean_states_per_eV_per_atom_in_ranges_from_the_fermi_level": {"−1.5 to 0 eV": 0.82, "−0.3 to 0 eV": 0.56, "0 to 0.3 eV": 0.66, "0 to 1.5 eV": 0.72}, "shares_at_the_fermi_level_percent": {"Rh 4d": 37, "Co 3d": 29, "Ca 3d": 12, "the rest": 21}, "states_at_the_fermi_level_per_eV_per_atom_of_its_element": {"Ca 3d": 0.15, "Co 3d": 0.71, "Rh 4d": 0.45}}, "ground_state": {"method": "r²SCAN", "program": "our DFT code", "energy_above_hull_meV_per_atom": 42, "magnetic_order": "antiferromagnetic"}, "notes_on_the_results": {"notes": ["Within 1.5 eV of the Fermi level the density of states, per eV and atom and averaged over about 0.1 eV, is highest (1.43) at the lower end of that range. Within 1.5 eV of the Fermi level it is lowest (0.48) at the Fermi level."]}, "run_times": {"this_property": ["Our DFT code, r²SCAN single point with density of states, 2 runs (10 atoms, 252 k-points, 1,536-point k-mesh for the density of states, spin-polarised): 67 to 75 s each on 16 vCPUs.", "Of these, the runs added for the analysis of the shells (methods run: r²SCAN) used 18 vCPU-minutes.", "Of these, the runs added for the analysis of the Fermi level (methods run: r²SCAN) used 20 vCPU-minutes.", "A calculation may also rest on runs that weren't added for it."]}}